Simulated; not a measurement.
{"formula": "CaLaPdPt", "space_group": "Amm2", "property": "relaxed structure and formation energy", "method": {"name": "r²SCAN", "program": "our DFT code", "known_error": "On alloys and other crystals with few anions or none in our tests, it missed measured formation enthalpies by 0.05 eV per atom and volumes by 1.5% on average. Its competing phases and elements may have used any of our builds. Put on one zero, their energies agreed within 0.13 meV per atom in nine of ten, but about one magnetic run in fifty ended in another state."}, "notes": ["A learned potential took the relaxation's first steps, and DFT finished it. No distortion of lower symmetry was looked for, except any that an order of spins or orbitals brings, so the crystal may be unstable against one.", "The values with spin–orbit coupling rest on a further run, with no atom moved. All the others leave it out. In our tests on six compounds, our DFT code and VASP differed by 0.01 eV per atom on average in the coupling's effect on the formation energy.", "The hull is built from a list of measured and predicted phases of these elements, in the same method. Most of those were relaxed by a learned potential and then loosely by DFT, which in a few left the potential's cell as it was.", "In our tests the cohesive energies of 22 transition metals missed by 0.4 eV per atom on average, and a compound carries its elements' errors in proportion.", "The states at the Fermi level are averaged over about 0.1 eV.", "Our list of phases has no other structure of this formula, so none was compared."], "values": {"formation_energy_eV_per_atom": -0.966, "energy_above_hull_meV_per_atom": 6, "cohesive_energy_eV_per_atom": 4.91, "band_gap_eV": 0.0, "states_at_fermi_level_per_eV_per_atom": 0.54, "unenhanced_sommerfeld_coefficient_mJ_per_K2_per_mol_of_atoms": 1.28, "density_g_per_cm3": 8.26, "volume_Å3_per_atom": 24.14, "magnetic_order": "none", "formation_energy_with_spin_orbit_eV_per_atom": -0.938, "band_gap_with_spin_orbit_eV": 0.0, "states_at_fermi_level_with_spin_orbit_per_eV_per_atom": 0.55, "dimensions_of_bonding": 3, "is_polar": true, "nearest_neighbours_Å": {"Pd–Pt": 2.87, "La–Pt": 2.99, "Ca–Pd": 3.04}, "neighbours": {"Ca": "3 Pd (1 at 3.04 and 2 at 3.07 Å) and 4 Pt at 3.06 Å", "La": "3 Pt (1 at 2.99 and 2 at 3.11 Å), 4 Pd at 3.07 Å, 6 Ca (2 at 3.75 and 4 at 3.85 Å) and 2 La at 3.96 Å", "Pd": "2 Pt at 2.87 Å, 3 Ca (1 at 3.04 and 2 at 3.07 Å) and 4 La at 3.07 Å", "Pt": "2 Pd at 2.87 Å, 3 La (1 at 2.99 and 2 at 3.11 Å) and 4 Ca at 3.06 Å"}, "shortest_distances_of_other_pairs_Å": {"Ca–Ca": 3.96, "Pd–Pd": 3.96, "Pt–Pt": 3.96}, "lowest_mixture_of_other_formulas": [{"formula": "CaPd", "space_group": "Cmcm", "share_of_atoms": 0.5, "formation_energy_eV_per_atom": -0.67, "structure_is_by_analogy": true}, {"formula": "LaPt", "space_group": "Cmcm", "share_of_atoms": 0.5, "formation_energy_eV_per_atom": -1.273, "structure_is_from": "the Materials Project"}], "energy_above_that_mixture_meV_per_atom": 6}, "structure": {"cell": {"a": 4.526, "b": 3.955, "c": 10.788}, "sites": [["Ca", "2a", 0, 0, 0], ["La", "2b", 0.5, 0, 0.277], ["Pd", "2a", 0, 0, 0.7179], ["Pt", "2b", 0.5, 0, 0.5542]], "relaxed_in": "r²SCAN", "before_relaxation": {"source": "a calculated one from the Alexandria database", "space_group": "Amm2", "cell": {"a": 4.545, "b": 3.974, "c": 10.836}, "sites": [["Ca", "2a", 0, 0, 0], ["La", "2b", 0.5, 0, 0.2768], ["Pd", "2a", 0, 0, 0.7192], ["Pt", "2b", 0.5, 0, 0.5546]]}}, "notes_on_the_results": {"notes": ["The formation energy is relative to fcc Ca, double hcp La, fcc Pd (ferromagnetic in r²SCAN, unlike the real metal; the moments lower that metal by about 10 meV per Pd atom) and fcc Pt.", "No lower state came from starting with parallel or opposed spins."]}, "run_times": {"relaxation_and_ground_state": ["The learned potential PET-MAD, first guess at the structure, which DFT may not use (4 atoms): 11 s on 4 vCPUs (AMD EPYC).", "Our DFT code, r²SCAN single point, 8 runs: from 8 s (4 atoms, 384 k-points, light settings) to 27 s (8 atoms, 160 k-points, spin-polarised, light settings) on 4 vCPUs (AMD EPYC), summing to 2.1 min.", "Our DFT code, r²SCAN single point, 2 runs (8 atoms, 192 k-points, spin-polarised, light settings): 14 to 15 s each on 16 vCPUs (AMD EPYC).", "Our DFT code, r²SCAN relaxation (4 atoms, 420 k-points, 6 steps): 19 s on 4 vCPUs (AMD EPYC).", "Our DFT code, r²SCAN relaxation (4 atoms, 2,352 k-points, 5 steps): 24 s on 16 vCPUs (AMD EPYC).", "Our DFT code, r²SCAN single point with band energies (4 atoms, 480 k-points, bands at 358 k-points): 24 s on 4 vCPUs (AMD EPYC).", "Our DFT code, r²SCAN single point with density of states (4 atoms, 1,755 k-points): 40 s on 4 vCPUs (AMD EPYC).", "Our DFT code, r²SCAN+SOC single point with density of states (4 atoms, 1,755 k-points): 30 s on 16 vCPUs (AMD EPYC).", "Together these used 37 vCPU-minutes."]}}